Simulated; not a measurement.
{"formula": "Ag3Au2Ge", "space_group": "Imma", "property": "optical response and colour of a metal", "method": {"name": "r²SCAN", "program": "dft", "known_error": "In our tests on 21 metals, its reflectance near 633 nm missed the measured one by 4 percentage points in the median, but by 19 to 28 in copper, TiN and AuAl₂, and in an earlier test by 38 in VN."}, "notes": ["The spectrum is that of independent particles, without local fields or spin–orbit coupling. The free electrons' damping isn't calculated, but taken as 0.1 eV. The transitions between bands are smeared by 0.1 eV, and their lifetimes, which would smooth peaks and dips, are left out.", "A reflectance is a flat surface's at normal incidence, and the colour is that of its mirror reflection in daylight. They and ε are means over polarisations. The film is free-standing and has that mean ε, and the sunlight is AM1.5G. The sphere is far smaller than the wavelength, and a value for a range is a mean over photon energy.", "r²SCAN puts the filled d bands of Ag and Au too high, so any transitions from them begin too low, in a true metal by some tenths of an eV.", "The lowest plasmon is taken as the first energy at which ε₁ rises through zero with an ε₂ under 2, or under 5 if that zero is sharp."], "values": {"unscreened_plasma_energy_of_free_electrons_eV": 5.52, "least_unscreened_plasma_energy_over_polarisations_eV": 4.57, "polarisation_of_plasmon_and_onset": "along b", "lowest_plasmon_eV": null, "interband_onset_eV": null, "reflectance_percent": {"450 nm": 60, "550 nm": 63, "633 nm": 65, "650 nm": 66}, "permittivity_at_633_nm": {"ε1": -9.8, "ε2": 18}, "interband_ε2": {"0.5 eV": 73, "0.75 eV": 44, "1 eV": 33, "1.25 eV": 27, "1.5 eV": 22, "2 eV": 17, "3 eV": 9.4, "5 eV": 4.6}, "plasmonic_quality_−ε1/ε2_at_633_nm": 0.54, "colour_CIELAB": {"L*": 84, "a*": 0, "b*": 3, "C*": 3}, "sunlight_absorbed_by_an_opaque_piece_percent": 32, "daylight_through_a_10_nm_film_percent": 26, "width_of_hyperbolic_range_eV": 0.0, "absorption_of_a_small_sphere_in_water_um2_per_um3": {"400 to 700 nm": 19, "700 to 1350 nm": 4.2}, "mean_interband_ε2_from_800_to_2500_nm": 37}, "structure": {"cell": {"a": 5.806, "b": 14.57, "c": 5.078}, "sites": [["Ag", "4e", 0, 0.25, 0.0772], ["Ag", "8h", 0, 0.0601, 0.2495], ["Au", "8g", 0.25, 0.6083, 0.25], ["Ge", "4e", 0, 0.25, 0.5672]], "relaxed_in": "r²SCAN", "starting_structure": "a calculated one from the Alexandria database"}, "ground_state": {"method": "r²SCAN", "program": "dft", "energy_above_hull_meV_per_atom": 131, "magnetic_order": "none"}, "notes_on_the_results": {"notes": ["The free electrons' plasma energy is 5.52 eV (5.8 along a, 6.1 along b and 4.6 along c). The plasmon is given for light polarised along b, where the crystal conducts best. That polarisation's ε₁ first rises through zero at 8.21 eV, but with an ε₂ of 2.7 that is too damped to count as a plasmon. With such a loss a zero counts only if its width is under a fifth of its energy, and this one's width is more than that energy. That polarisation has no plasmon up to 22 eV.", "For light polarised along b, the ε₂ of the transitions between bands is already over 1 at 0.3 eV, the lowest energy that is looked at, so no onset is given.", "At 633 nm, by axis, ε is −13 + 18i along a, −12 + 16i along b and −4.0 + 22i along c. Depending on the polarisation, it reflects 69% along a, 69% along b and 59% along c, a contrast of 10 points.", "The absorption of a small sphere of it in water has no strong, clear peak between 0.5 and 5 eV, but rises to 93 μm² per μm³ by 5 eV. The sphere's plasmon needs ε₁ near −3.5 and a small ε₂.", "From 1.16 eV to 1.59 eV, ε₁ is negative for one polarisation and positive for another, and that is the widest of several such stretches. But to count as hyperbolic it has to be larger in size than ε₂ in both, and no such range is 0.05 eV wide. Within that stretch it comes nearest at 1.40 eV, where ε is −22 + 22i along a, −28 + 23i along b and 3.1 + 27i along c."]}, "run_times": {"this_property": ["r²SCAN single point with independent-particle optics (12 atoms, 288 k-points, 144-point k-mesh for the optics, 175 bands, k·p interpolation between the k-points): 3.7 min on 4 vCPUs (Intel Xeon)."]}}